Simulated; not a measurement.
{"molecule": "AlH(NHtBu)", "what": "The cross section and rate for the ionisation of (tert-butylamido)hydridoaluminium by electrons, with its polarisability, in the gas", "formula": "C4H11AlN", "ligands": {"NHtBu": "tert-butylamido"}, "about": "Each species is calculated as one molecule in vacuum, in its lowest form found. Molecules are chosen to fill series, and some have never been made.", "series": ["The ions of MH(NHtBu), in the gas", "The ions of Al(NHtBu)X, in the gas", "The ions of AlHX, in the gas"], "method": {"structure": "The lowest form found of the neutral, a doublet, from starts that the learned potential OrbMol-v2 proposed. It was relaxed in ωB97X-D3(BJ), in PySCF.", "cross_section": "The binary-encounter-Bethe (BEB) model of Kim and Rudd (Phys. Rev. A 50, 3954), a formula with no fitted constant, on the binding and kinetic energies of Hartree–Fock orbitals from PySCF 2.15.1. Those are in def2-TZVP. The level with the largest share (97%) of the orbital that ωB97X-D3(BJ)'s ion lacks is moved to ωB97M-V's vertical ionisation energy, as is any that lies above that, and the others keep Hartree–Fock's energies, which are often too deep. The rates depend strongly on those levels, so they're rougher than the peak. It's the total over all the ions that a collision gives, but leaves out excitation followed by autoionisation. Orbitals of like energies are listed together. Atoms beyond Ne have that basis uncontracted, and SBKJC core potentials, after Huo and Kim (Chem. Phys. Lett. 319, 576). Ionisation from those cores is left out.", "on_G₀W₀'s_levels": "The same sum, on ωB97X-D3(BJ)'s orbitals in that basis, with their binding energies from PySCF's G₀W₀ (density-fitted, by analytic continuation), and with no level moved. Each estimates a band of the photoelectron spectrum, without spin–orbit coupling, though beyond about 20 eV a real band often breaks up into satellites. Levels that DFT puts deeper than 40 eV only keep DFT's energies, and are marked so. A level's make-up is Löwdin's, in the free atoms' orbitals. Each spin has levels of its own, which only roughly stand for the ion's multiplets.", "dipole_and_polarisability": "ωB97M-V without its VV10 term, in PySCF, with all electrons in x2c-TZVPPall and diffuse functions. The polarisability is the electronic part alone, from the dipole in small static fields."}, "checks_against_measurements": ["On 13 measured peak cross sections of main-group molecules (etchants, CO2 and halides of Si, Ga, Ge and Sn), BEB on Hartree–Fock's levels is off by a mean of 1.54 Å² (20.6%), and it misses the limits that were set beforehand (20% in values, 50% in their differences, and 85% of those with the right sign). Its mean signed error is -9.8%, and its largest is 3.71 Å². Its differences between related molecules are 38% off, and 10 of the 11 that are clearly not zero have the right sign. On those 13, BEB on G₀W₀'s levels is off by 22.7%, and misses the limits too. On 7 more (alcohols, oxides of nitrogen and C2H2), which are too few to judge, the two are off by 12.5% and 20.6%, or 16.1% and 19.5% with a rough value for SiMe4.", "The rates, and the cross sections away from the peak, aren't checked.", "On 240 measured photoelectron bands up to 20 eV, of 50 small closed-shell molecules with no metal (matched in order), G₀W₀ is off by a mean of 0.24 eV (1.6%) and at most 1.0 eV, which passes the limit of 3% that was set beforehand. On 58 measured first bands of closed shells, many with heavy atoms, G₀W₀ is off by a mean of 0.15 eV (1.3%) and at most 0.5 eV, which passes the limit of 3% that was set beforehand. Radicals' aren't checked.", "On 16 measured polarisabilities (of hydrides, halides, three metallocenes and OsO4), ωB97M-V is off by a mean of 0.31 Å³ (3.6%), which passes the limit of 6% that was set beforehand, as do its trends. It had no case like this one, so this counts as unchecked."], "vertical_ionisation_energy_eV": {"ωB97M-V": 7.26, "PBE0-D3(BJ)": 7.46, "r²SCAN-D4": 7.5, "B2GP-PLYP-D3(BJ)": 7.37, "CCSD(T)": 7.38}, "Hartree–Fock_orbitals_[binding_eV,kinetic_eV,electrons]": [[8.1, 11.9, 1, "moved to the ionisation energy"], [9.9, 39.6, 2], [11.6, 21.3, 1], [12.2, 29.9, 1], [12.7, 31.3, 2], [13.0, 33.2, 2], [14.0, 29.2, 4], [14.2, 30.5, 1], [14.3, 27.0, 1], [14.8, 26.8, 2], [15.5, 26.6, 2], [16.5, 26.4, 2], [16.9, 27.8, 2], [17.4, 29.5, 2], [20.4, 37.0, 2], [25.4, 34.6, 4], [27.7, 41.5, 2], [31.9, 42.9, 2], [305.5, 435.9, 8], [422.4, 601.9, 2]], "BEB_cross_section_Å²": {"8 eV": 0.183, "10 eV": 0.67, "12 eV": 1.32, "15 eV": 2.85, "20 eV": 6.49, "30 eV": 11.6, "50 eV": 15.7, "70 eV": 16.4, "100 eV": 15.8, "200 eV": 12.3, "500 eV": 7.09, "1000 eV": 4.27}, "its_peak": {"eV": 70, "Å²": 16.4}, "BEB_rate_coefficient_for_Maxwellian_electrons_m³_per_s": {"kT = 2 eV": {"value": 8.4e-16, "with_the_methods'_highest_and_lowest_ionisation_energies": [7.4e-16, 8.4e-16]}, "kT = 3 eV": {"value": 4.8e-15, "with_the_methods'_highest_and_lowest_ionisation_energies": [4.5e-15, 4.8e-15]}, "kT = 5 eV": {"value": 2.6e-14, "with_the_methods'_highest_and_lowest_ionisation_energies": [2.5e-14, 2.6e-14]}, "kT = 10 eV": {"value": 1.2e-13, "with_the_methods'_highest_and_lowest_ionisation_energies": [1.2e-13, 1.2e-13]}}, "on_G₀W₀'s_levels": {"G₀W₀_levels_[binding_eV,kinetic_eV,electrons,make-up]": [[7.7, 12.7, 1, "50% Al 3p, 30% Al 3s"], [9.1, 40.1, 2, "72% N 2p"], [11.1, 25.7, 1, "39% H 1s"], [11.4, 31.1, 1, "32% H 1s, 31% C 2p"], [12.0, 31.7, 2, "56% C 2p, 29% H 1s"], [12.2, 33.8, 2, "65% C 2p, 27% H 1s"], [13.2, 30.4, 4, "49% C 2p, 37% H 1s"], [13.4, 30.3, 1, "43% C 2p, 36% H 1s"], [13.5, 24.3, 1, "38% H 1s, 37% C 2p"], [14.0, 27.3, 2, "59% C 2p, 34% H 1s"], [14.5, 26.6, 2, "48% C 2p, 29% H 1s"], [15.4, 27.4, 3, "60% C 2p, 23% H 1s"], [15.7, 28.1, 1, "48% C 2p, 20% N 2p"], [16.1, 29.9, 2, "45% C 2p, 26% N 2p"], [18.4, 37.9, 2, "26% H 1s, 24% C 2p"], [22.4, 35.4, 4, "48% C 2s, 32% H 1s"], [24.0, 42.7, 2, "32% C 2s, 24% N 2s"], [27.2, 43.2, 2, "36% C 2s, 32% N 2s"], [279.6, 435.5, 8, "99% C 1s", "DFT's"], [391.3, 601.4, 2, "100% N 1s", "DFT's"]], "BEB_cross_section_Å²": {"8 eV": 0.0526, "10 eV": 0.596, "12 eV": 1.33, "15 eV": 3.36, "20 eV": 7.57, "30 eV": 13.3, "50 eV": 17.5, "70 eV": 18.2, "100 eV": 17.3, "200 eV": 13.4, "500 eV": 7.7, "1000 eV": 4.63}, "its_peak": {"eV": 68, "Å²": 18.2}, "BEB_rate_coefficient_for_Maxwellian_electrons_m³_per_s": {"kT = 2 eV": 8e-16, "kT = 3 eV": 5.1e-15, "kT = 5 eV": 2.9e-14, "kT = 10 eV": 1.4e-13}, "agreement": "Its first level, at 7.73 eV, is 7% above ωB97M-V's vertical ionisation energy. Its peak is 11% above that on Hartree–Fock's levels, and its rate at kT = 3 eV is 6% above theirs."}, "in_ωB97M-V": {"dipole_moment_D": 1.37, "mean_polarisability_Å³": 14.6}, "atoms_in_ωB97X-D3(BJ)_Å": "Al 0.000 0.000 0.000; H 1.143 0.461 -1.032; C -1.613 2.281 2.837; C -0.875 0.941 2.685; C -1.893 -0.192 2.538; C 0.001 0.690 3.922; N -0.033 0.978 1.486; H -2.251 2.469 1.959; H -0.893 3.112 2.918; H -2.245 2.290 3.740; H -2.545 -0.249 3.423; H -1.385 -1.164 2.425; H -2.533 -0.033 1.654; H -0.603 0.672 4.844; H 0.758 1.485 4.028; H 0.529 -0.271 3.829; H 0.656 1.720 1.550", "run_times": ["ωB97X-D3(BJ) relaxations of a neutral species, with its vibrations, and its single points in four functionals and with spin–orbit coupling, and its ions at that structure, its Hartree–Fock orbitals and its dipole in small fields, in PySCF (17 atoms): 381 s on 8 vCPUs (AMD EPYC).", "ωB97X-D3(BJ) single points of a neutral and its cation, with the neutral's Hartree–Fock orbitals and G0W0 levels, in PySCF (17 atoms): 122 s on 4 vCPUs (Intel Xeon)."]}